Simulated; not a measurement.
{"formula": "Sc4PdAgZn2", "space_group": "R-3m", "property": "electric field gradients and quadrupole couplings", "method": {"name": "r²SCAN", "program": "our DFT code", "known_error": "In our tests on 74 crystals, 83 quadrupole couplings of various elements lay typically 10% from the measured ones, and within 25% four times in five, though small ones can be far off."}, "notes": ["The gradients are for atoms at rest. Vzz is the tensor's principal value of largest size. A coupling is the size of eQVzz/h, for the isotope's tabulated quadrupole moment Q (Stone, IAEA, INDC(NDS)-0833, 2021). A site's number counts its element's sites in the structure's order.", "The gradient at Pd is what is left of large parts that cancel. In our repeats of gradients over 0.3 × 10²¹ V/m² that passed our other checks, our DFT code's and VASP's sizes differed by over a quarter at 3 of 36 sites of Pd and 12 of 55 of Pt."], "caution": "Some of these results are doubtful; see the notes after them.", "values": {"sites": {"Sc1": {"Vzz_1e21_V_per_m2": -0.39, "asymmetry": 0.0, "Vzz_axis": "along c (along its bonds to Pd and Zn)", "isotope": "45Sc", "quadrupole_coupling_size_MHz": 2.07, "highest_NQR_line_MHz": 0.443}, "Sc2": {"Vzz_1e21_V_per_m2": 0.42, "asymmetry": 0.0, "Vzz_axis": "along c (along its bonds to Ag and Zn)", "isotope": "45Sc", "quadrupole_coupling_size_MHz": 2.22, "highest_NQR_line_MHz": 0.477}, "Pd": {"Vzz_1e21_V_per_m2": 1.51, "asymmetry": 0.0, "isotope": "105Pd", "quadrupole_coupling_size_MHz": 24.0, "highest_NQR_line_MHz": 7.21}, "Ag": {"Vzz_1e21_V_per_m2": -1.11, "asymmetry": 0.0}, "Zn": {"Vzz_1e21_V_per_m2": 0.16, "asymmetry": 0.0, "isotope": "67Zn", "quadrupole_coupling_size_MHz": 0.483, "highest_NQR_line_MHz": 0.145}}}, "structure": {"cell": {"a": 4.735, "c": 23.153}, "sites": [["Sc", "6c", 0, 0, 0.1219], ["Sc", "6c", 0, 0, 0.3724], ["Pd", "3a", 0, 0, 0], ["Ag", "3b", 0, 0, 0.5], ["Zn", "6c", 0, 0, 0.2478]], "relaxed_in": "r²SCAN", "starting_structure": "a calculated one from the Alexandria database"}, "ground_state": {"method": "r²SCAN", "program": "our DFT code", "energy_above_hull_meV_per_atom": 14, "magnetic_order": "none"}, "notes_on_the_results": {"notes": ["At Pd, Ag and Zn, a coarser mesh of k-points may change the gradient by up to a quarter, or by 0.04 × 10²¹ V/m² where it is small."]}, "run_times": {"this_property": ["Our DFT code, r²SCAN single point with electric field gradients, 2 runs (8 atoms): 10 s (1,372 k-points) and 19 s (2,916 k-points) on 16 vCPUs (AMD EPYC)."]}}